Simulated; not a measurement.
{"formula": "CaNiIn5", "space_group": "P4/mmm", "property": "surface energy and work function", "of": {"face": "(1 1 2)", "termination": "2 In, with CaNiIn at 0.27 Å beneath it as cut"}, "method": {"name": "r²SCAN on a slab", "program": "dft", "known_error": "In our r²SCAN tests, work functions were 0.2 eV too low on average and up to 0.7 (37 faces of 16 crystals), and five elements' mean surface energies within 21% of measurement; compounds' are untested."}, "notes": ["The slab has no spin, so any moment that Ni would take up at the face is left out.", "The surface stress is rough: in our test on one face of a metal, it went from 0.8 to 1.9 N/m with the mesh and the thickness.", "The cut breaks 15.5 In–In (2.91 to 3.26 Å), 9.3 Ca–In (3.24 to 3.26 Å) and 6.2 Ni–In (2.73 Å) bonds per nm², for the two new faces together.", "The slab is bare and stoichiometric. A learned potential (PET-OMat) chose its cut and starting positions, from which r²SCAN relaxed it. A reconstruction may have been missed, and no other thickness was tried."], "values": {"surface_energy_J_per_m2": 0.65, "work_function_eV": 3.85, "tensile_surface_stress_averaged_over_directions_N_per_m": 1.6, "outer_atoms_move_out_from_slab_middle_A": {"In": 0.15}}, "structure": {"cell": {"a": 4.607, "c": 7.479}, "sites": [["Ca", "1a", 0, 0, 0], ["Ni", "1b", 0, 0, 0.5], ["In", "1c", 0.5, 0.5, 0], ["In", "4i", 0, 0.5, 0.3052]], "relaxed_in": "r²SCAN", "starting_structure": "a calculated one from the Alexandria database", "slab": {"atoms": 35, "thickness_A": 12.3, "surface_cell": {"a": 6.52, "b": 9.92, "gamma": 90.0}}}, "ground_state": {"method": "r²SCAN", "program": "dft", "energy_above_hull_meV_per_atom": 18, "magnetic_order": "none"}, "run_times": {"this_property": ["The learned potential PET-OMat, first guess at the structure, which DFT may not use (7 atoms): 8 s on 4 vCPUs (Intel Xeon).", "The learned potential PET-OMat, screening and relaxations of candidate slabs, 3 runs (at most 112 atoms): from 29 s (1 face) to 2.8 min (13 faces) on 16 vCPUs, summing to 4.0 min.", "r²SCAN relaxation in a fixed cell, 4 runs (cell with vacuum): from 19 s (14 atoms, 64 k-points, 4 steps) to 3.2 min (42 atoms, 24 k-points, 4 steps) on 16 vCPUs (Intel Xeon), summing to 7.1 min.", "r²SCAN single point, 4 runs: from 27 s (14 atoms, 720 k-points) to 1.9 min (42 atoms, 48 k-points, cell with vacuum) on 16 vCPUs (Intel Xeon), summing to 4.5 min.", "r²SCAN single point, 4 runs: from 37 s (7 atoms, 1,296 k-points) to 81 s (7 atoms, 1,458 k-points) on 4 vCPUs (Intel Xeon), summing to 4.1 min.", "Together these used 4.4 vCPU-hours.", "These runs were for 4 cuts of its faces together."]}}